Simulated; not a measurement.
{"formula": "Ca2SnN", "space_group": "Cmcm", "property": "Mössbauer parameters", "of": {"nucleus": "119Sn"}, "method": {"name": "r²SCAN", "program": "dft", "known_error": "In our tests its isomer shifts missed 27 measured ones by 0.12 mm/s on average, and its splittings were typically a quarter off, and too large for tin(II)."}, "notes": ["The parameters are for atoms at rest. Velocities are for the γ ray of 23.87 keV. The splitting has the sign of eQVzz, for the excited level's tabulated quadrupole moment Q of −132 mb (Stone, IAEA, INDC(NDS)-0833, 2021).", "The isomer shift is against CaSnO₃ or SnO₂, from the density at the nucleus by a straight line that is fitted to the measured shifts of 27 sites. How well it ranks similar crystals hasn't been tested.", "Spin–orbit coupling is left out, which can move the gradients at and beside Sn. In our tests it moved some heavy elements' by next to nothing, and Bi's in Bi₂Se₃ by over half."], "values": {"sites": {"Sn": {"isomer_shift_mm_per_s": 2.28, "quadrupole_splitting_mm_per_s": 0.86, "Vzz_1e21_V_per_m2": -9.75, "asymmetry": 0.62, "Vzz_axis": "along b"}}}, "structure": {"cell": {"a": 3.556, "b": 19.898, "c": 4.902}, "sites": [["Ca", "4c", 0, 0.1196, 0.25], ["Ca", "4c", 0, 0.2815, 0.25], ["Sn", "4c", 0, 0.4574, 0.25], ["N", "4c", 0, 0.6985, 0.25]], "relaxed_in": "r²SCAN", "starting_structure": "a calculated one, made by putting other elements into a structure from the Materials Project or the Crystallography Open Database and relaxing it with the learned potential PET-OMat"}, "ground_state": {"method": "r²SCAN", "program": "dft", "energy_above_hull_meV_per_atom": 13, "magnetic_order": "none"}, "notes_on_the_results": {"notes": ["At Sn, a coarser mesh of k-points changes the quadrupole splitting by 0.04 mm/s.", "By Löwdin's projections, Sn's valence shell holds 1.50 s and 2.81 p electrons, of which the p orbital along the axis of Vzz holds 1.02 electrons, and the two across it 0.90 each on average. These counts move charge from anions to cations, so they compare only between sites with like neighbours, and to about 0.03 electron. In our tests an imbalance of under 0.2 electron followed the gradient poorly. In a few test crystals an s electron was worth about +3.6 mm/s of shift, and a p electron −0.4."]}, "run_times": {"this_property": ["r²SCAN single point with electric field gradients, 2 runs (8 atoms): 9 s (1,188 k-points) and 19 s (2,340 k-points) on 16 vCPUs (AMD EPYC).", "r²SCAN single point (8 atoms, 560 k-points): 25 s on 4 vCPUs (AMD EPYC).", "Together these used 9.1 vCPU-minutes."]}}